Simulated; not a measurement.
{"formula": "AgPS", "space_group": "Pnma", "property": "point defect", "of": {"defect": "Se on S's site"}, "method": {"name": "HSE06 supercell at one k-point, with the atoms held where r²SCAN left them after a search in PBEsol, and corrected for its size", "program": "VASP 6.6.1, with our DFT code for the band gap and the permittivities, and pydefect 0.10.1 for the correction"}, "notes": ["Charges from +2 to −2 were calculated, in a supercell of 72 atoms whose images lie 11.8 Å apart. There, at one mean-value k-point, away from Γ, VASP relaxed 15 defect structures with PBEsol, and then, with r²SCAN, the best at each charge that the defect held. A relaxation stops, often at its first step in the second functional, once it is predicted to gain under 4 meV more in the first or 8 meV in the second, and that gain is counted. One that runs out of steps may have up to 50 meV left. The size correction (after Kumagai and Oba) uses a static permittivity of 9.6 to 10.6 by axis, from our DFT code's perturbation theory with r²SCAN. That functional gives this crystal a direct gap of only 0.49 eV, so the permittivity is a rough one, from a coarse k-mesh that avoids the points of high symmetry.", "VASP then ran HSE06 on one of the defect's structures and on the perfect cell, with the atoms held. Those are the states that were stable in r²SCAN or might become so, and the hybrid hasn't tested any other charge. The valence-band top is the perfect cell's highest level, moved by r²SCAN's step from its k-point to the true top, and the gap of 0.9 eV is HSE06's by our DFT code.", "An electron that might trap itself beside it wasn't sought. Only the nearest neighbours are listed, so longer bonds may be left out.", "The remaining notes are on the crystal's structure and ground state.", "r²SCAN puts Cu's and Ag's filled d levels too high, so such a compound's gap is typically 0.6 to 1.1 eV too narrow, and can close."], "structure": {"cell": {"a": 11.992, "b": 3.541, "c": 5.878}, "sites": [["Ag", "4c", 0.1468, 0.25, 0.0913], ["P", "4c", 0.0013, 0.25, 0.3739], ["S", "4c", 0.3428, 0.25, 0.2666]], "relaxed_in": "r²SCAN", "starting_structure": "a calculated one from the Alexandria database"}, "values": {"host_band_gap_eV": 0.89, "stable_charges": [0], "transition_levels": []}, "ground_state": {"method": "r²SCAN", "program": "our DFT code", "energy_above_hull_meV_per_atom": 35, "magnetic_order": "none"}, "notes_on_the_results": {"notes": ["The defect is neutral at every Fermi level, with no level found in the gap. No positive state was found to be stable in the gap. No negative state was found to be stable in the gap.", "Counting from the valence-band top, the study from r²SCAN's energies, in the same gap, has no level in the gap.", "At a charge of 0, it has 1 P at 2.23 Å and 3 Ag at 2.65 to 2.69 Å, where S had 1 P at 2.07 Å and 3 Ag at 2.57 to 2.61 Å."], "on_the_method": {"known_error": "This sort of defect wasn't checked systematically, but donors' levels deeper than 0.1 eV were 0.3 eV from measured ones on average, and anion vacancies' 0.5 eV."}}, "run_times": {"this_property": ["Our DFT code, r²SCAN single point (12 atoms, 48 k-points): 8 s on 4 vCPUs (AMD EPYC).", "Our DFT code, HSE06 single point with band energies (12 atoms, 64 k-points, bands at 1 k-point): 65 s on 16 vCPUs (AMD EPYC).", "Our DFT code, HSE06 single point (12 atoms, 64 k-points): 46 s on 16 vCPUs (AMD EPYC).", "Our DFT code, r²SCAN single point with band energies (12 atoms, 120 k-points, bands at 4 k-points): 10 s on 4 vCPUs (AMD EPYC).", "Our DFT code, r²SCAN DFPT permittivity and Born charges with their ground state (12 atoms, 30 k-points): 1.8 min on 16 vCPUs (AMD EPYC).", "Our DFT code, r²SCAN DFPT Γ-point phonons with their ground state (12 atoms, 30 k-points): 6.3 min on 16 vCPUs (AMD EPYC).", "pydefect, finite-size charge corrections, 12 runs: 2 to 3 s each on 4 vCPUs (AMD EPYC), summing to 34 s.", "Its runs, timed or not, include those on the perfect crystal, and the semilocal search for the defect's structures."]}}